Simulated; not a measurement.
{"formula": "LaTa3O9", "space_group": "Pnma", "property": "point defect", "of": {"defect": "interstitial O"}, "method": {"name": "HSE06 supercell at one k-point, with the atoms held where r²SCAN left them after a search in PBEsol, and corrected for its size", "program": "VASP 6.6.1, with our DFT code for the band gap and the permittivities, and pydefect 0.10.1 for the correction", "known_error": "This sort of defect wasn't checked systematically, but donors' levels deeper than 0.1 eV were 0.3 eV from measured ones on average, and anion vacancies' 0.5 eV."}, "notes": ["Charges from +2 to −2 were calculated, in a supercell of 104 atoms whose images lie 10.1 Å apart. There, at one mean-value k-point, away from Γ, VASP relaxed 16 defect structures with PBEsol, and then, with r²SCAN, the best at each charge that the defect held. A relaxation stops, often at its first step in the second functional, once it is predicted to gain under 4 meV more in the first or 8 meV in the second, and that gain is counted. One that runs out of steps may have up to 50 meV left. The size correction (after Kumagai and Oba) uses a static permittivity taken as 30 to over 200 by axis. In our DFT code's perturbation theory with r²SCAN a polar vibration is too near zero in frequency to fix the permittivity, and that vibration is taken as real and very soft.", "Each charge's spin was chosen at a k-point that splits degenerate levels, and in PBEsol unless another came close there, so a higher one may be the true one. Only its likeliest places were calculated, so a lower one may have been missed. Only the nearest neighbours are listed, so longer bonds may be left out.", "The remaining notes are on the crystal's structure and ground state.", "In a wide-gap oxide of Ti, V, Nb, Ta, Mo or W, the gap in r²SCAN is typically 0 to 15% below the measured edge of absorption, by our tests."], "caution": "Some of these results are doubtful; see the notes after them.", "structure": {"cell": {"a": 6.589, "b": 7.685, "c": 12.528}, "sites": [["La", "4c", 0.0486, 0.25, 0.5231], ["Ta", "4a", 0, 0, 0], ["Ta", "8d", 0.2188, 0.0022, 0.2836], ["O", "4c", 0.1918, 0.25, 0.3186], ["O", "4c", 0.2938, 0.25, 0.7959], ["O", "4c", 0.4364, 0.25, 0.5204], ["O", "8d", 0.0271, 0.0327, 0.1565], ["O", "8d", 0.0899, 0.017, 0.6657], ["O", "8d", 0.2165, 0.5278, 0.4568]], "relaxed_in": "r²SCAN", "starting_structure": "a measured one from the Crystallography Open Database"}, "values": {"host_band_gap_eV": 4.29, "stable_charges": [2, 1, 0, -2], "transition_levels": [{"charges": "+2/+1", "above_valence_band_eV": 0.09, "below_conduction_band_eV": 4.2}, {"charges": "+1/0", "above_valence_band_eV": 1.01, "below_conduction_band_eV": 3.28}, {"charges": "0/-2", "above_valence_band_eV": 1.66, "below_conduction_band_eV": 2.64}]}, "ground_state": {"method": "r²SCAN", "program": "our DFT code", "energy_above_hull_meV_per_atom": 0, "magnetic_order": "none"}, "notes_on_the_results": {"notes": ["VASP then ran HSE06 on five of the defect's structures and on the perfect cell, with the atoms held. Those are the states that were stable in r²SCAN or might become so, and the hybrid hasn't tested any other charge. The valence-band top is the perfect cell's highest level, moved by r²SCAN's step from its k-point to the true top, and the gap of 4.3 eV is HSE06's by our DFT code. These values leave out spin–orbit coupling, which narrows the ground state's gap by 0.03 eV.", "As the Fermi level rises through the gap, the defect's charge goes from +2 to +1, then 0, then −2. (+2/+1) lies 0.09 eV above the valence-band top and 4.20 eV below the conduction-band bottom. (+1/0) lies 1.01 eV above the valence-band top and 3.28 eV below the conduction-band bottom. (0/−2) lies 1.66 eV above the valence-band top and 2.64 eV below the conduction-band bottom. It takes more than one electron at once (negative U), and there the charge −1 lies 0.83 eV higher.", "Counting from the valence-band top, the study from r²SCAN's energies, in the same gap, has (+2/+1) at 0.01 eV; (+1/0) at 1.10 eV; (0/−2) at 1.56 eV.", "At a charge of −2, it has 2 Ta at 2.01 Å, 1 O at 2.33 Å and 1 La at 2.49 Å. At a charge of 0, it has 1 O at 1.47 Å. At a charge of +1, with one unpaired electron and 62% of the atoms' spin on one O, it has 1 O at 1.40 Å. At a charge of +2, it has 2 O at 1.46 to 1.49 Å, and 2 O atoms have moved 0.8 Å off their sites.", "At a charge of +1, HSE06 leaves a force of 1.9 eV/Å, net of any in the perfect cell, on an atom, so that state might gain up to some tenths of an eV by relaxing.", "That near the valence-band top, and at so high a charge, (+2/+1) may not lie in the gap at all, given the error of the correction for the cell's size.", "In the study in r²SCAN, the last hole at a charge of +2 is bound hardly more deeply, if at all, than one that traps itself in the perfect crystal, which gains 0.54 eV with its self-interaction avoided. So it may belong or pass to the host, and that charge may not be stable. In such a compound of Ta, HSE06's gap may be too wide as well as too narrow, and the levels' depths err with it.", "Another form of this crystal is 4 meV per atom lower, so this one may be unstable to a distortion that this supercell can't hold."]}, "run_times": {"this_property": ["Our DFT code, r²SCAN single point (52 atoms, 18 k-points): 13 s on 16 vCPUs (AMD EPYC).", "Our DFT code, HSE06 single point (52 atoms, 8 k-points): 3.9 min on 16 vCPUs (AMD EPYC).", "Our DFT code, r²SCAN single point with band energies (52 atoms, 32 k-points, bands at 4 k-points): 14 s on 16 vCPUs (AMD EPYC).", "Our DFT code, r²SCAN DFPT Γ-point phonons, permittivity and Born charges with their ground state (52 atoms, 18 k-points, further k-points of its own for the field's response): 5.3 min on 16 vCPUs (AMD EPYC).", "Our DFT code, r²SCAN DFPT Γ-point phonons with their ground state (52 atoms, 72 k-points): 11 min on 16 vCPUs (AMD EPYC).", "pydefect, finite-size charge corrections, 19 runs: 2 to 4 s each on 4 vCPUs, summing to 62 s.", "Its runs, timed or not, include those on the perfect crystal, and the semilocal search for the defect's structures."]}}